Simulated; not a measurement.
{"material": "amorphous Nb₆₃Ti₃₇ oxide", "family": "optical oxide films and glasses", "design": {"base": "Ti", "second": "Nb", "second_percent": 63, "third": null, "third_percent": 0, "fourth": null, "fourth_percent": 0}, "nominal_atomic_percent": {"Nb": 19.0, "O": 69.83, "Ti": 11.16}, "method": "One cell of this glass, which learned potentials quenched from the melt and DFT then relaxed. One cell's values scatter about the glass's. Springs kept the hot anions from pairing. So fast a quench leaves more disorder than a real glass has, and the composition may really crystallise or unmix. VASP then calculated the cells in r²SCAN+rVV10 at one k-point, without spin. A learned potential proposes how the ions follow a strain or a field, and directions in which it slides are pinned. That can leave one cell's modulus a fifth too high. The moduli are Voigt's averages, an upper bound. Neighbours are counted within 1.32 times the cation's usual distance to its three nearest anions, and their means are over the cations. The mean bond length averages each kind of bond's median. The formation energy is from the elements' crystals and molecules, with no correction. The electrons' responses are plain r²SCAN's. The spectrum is of independent electrons on a finer mesh, with the empty bands raised by HSE06's shift. Tauc's line is fitted where α is 30,000 to 200,000 per cm, and no gap is given where it ends well below the cells' lowest transitions. The index is at 633 nm, from ε∞ in a finite field, with that spectrum's dispersion.", "check_against_measurements": {"summary": "Against measurements on dense films and bulk glasses of oxides and oxynitrides, this method's mean error, and its root-mean-square error in a change, were: density 1% low and 5% (45 cases); Young's modulus 18% low and 21% (29 cases); index 1% high and 3% (34 cases); dielectric constant κ 3% low and 37% (76 cases); Tauc gap 13% low and 23% (31 cases, and 1 with no value). Over amorphous materials of all sorts, they were 1% high and 2% for 50 bond lengths, and 1% high and 13% for 53 coordination numbers. No formation energy or thermal conductivity was compared.", "properties": {"density": {"bar": "met", "least_change_taken_as_resolved": "12%"}, "Young's modulus": {"bar": "missed, with an error in a change of 21% (23% among films), against a bar of 11% and 64% for predicting no change", "least_change_taken_as_resolved": "26%"}, "refractive index": {"bar": "missed, with an error in a change of 4.1% among films, against a bar of 3.5% and 19% for predicting no change", "least_change_taken_as_resolved": "7%"}, "dielectric constant κ": {"bar": "missed, with an error in a change of 37% (45% among films), against a bar of 15% and 90% for predicting no change", "least_change_taken_as_resolved": "57%"}, "Tauc gap": {"bar": "missed, with an error in a change of 23%, against a bar of 9% and 39% for predicting no change", "least_change_taken_as_resolved": "26%"}, "mean bond length": {"bar": "missed, with an error in a change of 2.7% among films, against a bar of 2% and 22% for predicting no change", "least_change_taken_as_resolved": "4%"}, "mean coordination number": {"bar": "missed, with an error in a change of 13% (15% among films), against a bar of 10% and 69% for predicting no change", "least_change_taken_as_resolved": "17%"}}}, "atoms_in_the_cell": {"Nb": 18, "O": 67, "Ti": 11}, "density_g_per_cm3": 4.343, "mean_coordination": 5.586, "mean_bond_length_angstrom": 1.951, "formation_energy_ev_per_atom": -2.988, "failures": ["It gave no elastic constants. They came out unstable, which this method's noise can cause."], "structure_from_the_learned_potential": {"cubic_cell_side_angstrom": 10.766, "positions_angstrom": {"Nb": [[0.362, 4.737, 10.487], [4.128, 3.171, 1.448], [9.011, 7.328, 4.076], [3.93, 9.22, 7.98], [7.225, 4.536, 0.193], [6.096, 6.064, 3.561], [9.645, 6.805, 6.974], [6.138, 0.365, 6.64], [2.556, 3.314, 4.667], [8.846, 3.456, 3.382], [9.55, 7.512, 10.349], [3.822, 1.398, 9.6], [4.71, 6.757, 0.851], [5.561, 8.958, 4.423], [10.211, 10.723, 3.51], [10.638, 2.327, 6.244], [0.758, 10.005, 6.461], [5.917, 3.274, 5.55]], "O": [[1.461, 0.461, 10.144], [4.753, 7.267, 2.732], [10.723, 8.533, 7.122], [1.117, 9.858, 4.595], [0.36, 6.503, 9.343], [1.749, 7.504, 3.137], [10.388, 4.462, 3.389], [4.474, 0.328, 7.806], [5.239, 4.562, 4.135], [2.426, 6.041, 7.364], [7.239, 8.113, 3.294], [1.3, 1.934, 4.793], [5.51, 8.432, 0.471], [2.573, 9.522, 6.708], [5.68, 5.788, 10.243], [0.228, 8.71, 0.027], [9.677, 1.783, 3.184], [7.188, 0.021, 8.218], [7.392, 5.087, 9.0], [6.579, 5.806, 1.637], [5.934, 3.326, 0.813], [2.074, 4.946, 4.036], [4.435, 4.613, 8.364], [2.997, 9.396, 1.4], [2.186, 8.572, 8.975], [8.856, 7.688, 8.697], [9.257, 0.555, 9.923], [9.766, 2.519, 7.99], [4.305, 1.077, 0.9], [0.781, 10.334, 2.297], [7.923, 5.551, 3.946], [3.134, 6.852, 10.652], [5.559, 1.824, 9.47], [7.075, 2.268, 6.906], [8.743, 10.323, 2.288], [3.444, 2.586, 3.155], [2.83, 2.366, 8.319], [1.276, 3.689, 6.502], [7.849, 2.895, 9.675], [4.719, 7.473, 8.247], [10.112, 0.524, 5.55], [5.211, 9.311, 6.443], [3.762, 9.392, 4.156], [6.738, 10.712, 0.359], [1.085, 5.244, 1.316], [1.904, 4.665, 9.382], [9.321, 3.267, 5.489], [9.488, 9.098, 4.337], [3.833, 3.685, 6.043], [9.979, 6.952, 2.556], [7.122, 2.893, 4.18], [8.186, 7.296, 6.086], [6.557, 4.691, 6.781], [5.662, 7.19, 5.081], [6.863, 10.315, 5.099], [5.101, 1.569, 5.532], [3.864, 10.103, 9.867], [9.296, 5.573, 10.746], [8.184, 8.172, 0.615], [10.457, 6.561, 5.193], [3.063, 2.91, 10.764], [10.759, 2.933, 10.452], [0.67, 0.73, 7.651], [8.34, 3.767, 1.61], [9.402, 5.053, 7.538], [5.707, 9.979, 2.601], [3.967, 4.973, 1.619]], "Ti": [[7.377, 9.417, 1.697], [10.679, 1.385, 9.381], [1.837, 9.537, 10.606], [2.732, 4.104, 7.66], [2.194, 9.187, 3.173], [2.194, 6.645, 8.987], [8.083, 3.698, 7.898], [7.371, 0.975, 9.752], [4.743, 10.106, 1.018], [5.678, 5.779, 8.293], [0.769, 5.894, 3.052]]}}, "structure_relaxed_by_dft": {"cubic_cell_side_angstrom": 10.774, "positions_angstrom": {"Nb": [[0.337, 4.716, 10.485], [4.123, 3.154, 1.444], [9.017, 7.345, 4.092], [3.926, 9.192, 7.978], [7.235, 4.519, 0.195], [6.091, 6.053, 3.563], [9.617, 6.834, 6.996], [6.14, 0.357, 6.642], [2.562, 3.334, 4.657], [8.838, 3.479, 3.418], [9.548, 7.512, 10.368], [3.837, 1.385, 9.598], [4.727, 6.754, 0.849], [5.552, 8.957, 4.419], [10.221, 10.752, 3.507], [10.663, 2.323, 6.24], [0.76, 10.002, 6.473], [5.906, 3.314, 5.575]], "O": [[1.483, 0.45, 10.136], [4.752, 7.269, 2.73], [10.706, 8.553, 7.162], [1.111, 9.884, 4.6], [0.338, 6.494, 9.357], [1.728, 7.525, 3.12], [10.382, 4.506, 3.428], [4.485, 0.289, 7.815], [5.228, 4.532, 4.098], [2.471, 6.058, 7.379], [7.245, 8.117, 3.311], [1.278, 1.969, 4.767], [5.525, 8.437, 0.483], [2.564, 9.498, 6.699], [5.742, 5.829, 10.243], [0.245, 8.69, 0.027], [9.669, 1.809, 3.202], [7.198, 0.026, 8.216], [7.373, 5.004, 8.991], [6.567, 5.806, 1.648], [5.927, 3.333, 0.784], [2.086, 4.965, 4.019], [4.448, 4.611, 8.405], [3.0, 9.403, 1.401], [2.189, 8.567, 8.977], [8.816, 7.686, 8.727], [9.283, 0.517, 9.9], [9.789, 2.515, 8.005], [4.325, 1.079, 0.888], [0.796, 10.378, 2.292], [7.918, 5.56, 3.968], [3.147, 6.852, 10.648], [5.573, 1.82, 9.458], [7.079, 2.311, 6.937], [8.743, 10.348, 2.304], [3.447, 2.588, 3.163], [2.872, 2.354, 8.302], [1.305, 3.685, 6.515], [7.902, 2.858, 9.718], [4.756, 7.495, 8.249], [10.117, 0.541, 5.552], [5.189, 9.329, 6.409], [3.749, 9.409, 4.145], [6.751, 10.714, 0.36], [1.077, 5.244, 1.297], [1.88, 4.652, 9.364], [9.337, 3.296, 5.524], [9.505, 9.119, 4.332], [3.842, 3.716, 6.04], [9.975, 6.956, 2.563], [7.134, 2.917, 4.211], [8.165, 7.332, 6.091], [6.518, 4.752, 6.74], [5.648, 7.184, 5.081], [6.855, 10.321, 5.087], [5.107, 1.587, 5.58], [3.867, 10.093, 9.876], [9.288, 5.569, 10.747], [8.203, 8.165, 0.659], [10.456, 6.603, 5.232], [3.066, 2.902, 10.755], [0.002, 2.907, 10.471], [0.691, 0.742, 7.641], [8.342, 3.795, 1.637], [9.392, 5.065, 7.546], [5.707, 9.984, 2.6], [3.976, 4.961, 1.596]], "Ti": [[7.381, 9.432, 1.709], [10.703, 1.366, 9.391], [1.847, 9.532, 10.614], [2.749, 4.111, 7.672], [2.182, 9.208, 3.181], [2.181, 6.643, 9.003], [8.136, 3.654, 7.897], [7.386, 0.977, 9.759], [4.745, 10.102, 1.007], [5.702, 5.769, 8.282], [0.771, 5.898, 3.028]]}}, "run_times": ["melt and quench on the learned potential PET-MAD-S 1.6, 6 runs (96 to 103 atoms): 3,905 to 5,103 s each on 4 vCPUs (Intel Xeon).", "r²SCAN+rVV10 relaxation in VASP, 6 runs (96 to 103 atoms): 525 to 2,085 s each on 16 vCPUs (AMD EPYC, Intel Xeon).", "r²SCAN response to a field in VASP, 4 runs (96 to 103 atoms): 1,938 to 4,018 s each on 16 vCPUs (AMD EPYC, Intel Xeon).", "r²SCAN+rVV10 force constants in VASP, 4 runs (96 to 103 atoms): 627 to 837 s each on 16 vCPUs (AMD EPYC, Intel Xeon).", "r²SCAN+rVV10 elastic constants in VASP, 5 runs (96 to 103 atoms): 977 to 2,019 s each on 16 vCPUs (AMD EPYC, Intel Xeon).", "HSE06 levels in VASP, 4 runs (96 to 103 atoms): 210 to 528 s each on 16 vCPUs (AMD EPYC, Intel Xeon).", "r²SCAN optical spectrum in VASP, 4 runs (96 to 103 atoms): 498 to 1,816 s each on 16 vCPUs (AMD EPYC).", "r²SCAN response to a field in VASP (again, by damped steps, as the Born charges had missed their sum rule) (103 atoms): 5,312 s on 16 vCPUs (AMD EPYC).", "r²SCAN response to a field in VASP (again, by damped steps, as the Born charges had missed their sum rule), with no result: 7,841 s on 16 vCPUs (AMD EPYC).", "r²SCAN+rVV10 elastic constants in VASP, with no result: 1,165 s on 16 vCPUs (AMD EPYC)."]}